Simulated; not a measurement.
{"material": "amorphous Zr₆₀Si₂₇Sr₁₃ oxide", "nominal_atomic_percent": {"O": 65.16, "Si": 9.41, "Sr": 4.53, "Zr": 20.91}, "how_its_cells_were_made": "The learned potential PET-MAD-S 1.6 cooled 6 melts of about 100 atoms (starting temperature 3900 to 4300 K) at 86 to 96 K/ps, with its pressure corrected to DFT's, to 45% of their starting temperature, and then to 300 K in a few ps. VASP, in r²SCAN+rVV10 without spin, then relaxed each glass's atoms and volume at 0 K. Springs kept the hot anions from pairing. So fast a quench leaves more disorder than a real glass has, and the composition may really crystallise or unmix.", "cells": 6, "density": {"method": "The volume that VASP's r²SCAN+rVV10 gave after the learned potential's quench.", "known_error": "It was 4% from the measured density (root mean square) in 45 oxide glasses and dense films.", "g_per_cm3": 4.54}, "thermal_conductivity": {"method": "Calculated by the harmonic theory of Allen and Feldman, in r²SCAN+rVV10 without spin, by our plane-wave PAW DFT code. That relaxed each cell's atoms again at its volume, to 0.003 eV/Å, and found its force constants by perturbation theory, at 500 eV and Γ. They were interpolated to 4×4×4 wavevectors, with the long-ranged forces of the Born charges. A mode's diffusivity sums its couplings to the others by the heat flux, and we gave that sum's delta function a Gaussian's standard deviation of 1.2 meV, which is four spacings of the lower half of the modes. The modes have Bose–Einstein statistics, and the structure is frozen at every temperature. Anharmonicity, the long free paths of sound waves, any electrons' heat and a film's interfaces are left out.", "known_error": "It usually reads low, and it failed its check on films. For about 55 bulk oxide glasses at room temperature, it gave a median 0.8 of the measured value, and 0.65 to 1.1 for eight in ten. About a quarter of those were measured as diffusivities, which we multiplied by our own heat capacities. For 19 oxide and nitride films the median was 0.8 too, but that range was 0.5 to 1.6, and it predicted the changes between one laboratory's films no better than assuming none. In–Zn and In–Ga–Zn oxides read 0.45 to 0.75, and no oxide of Hf or Zr could be checked. Other temperatures are nearly unchecked, and the cold values can be much lower still, as Si₃N₄'s was at 100 K.", "numerical_tests": "In tests on three to fourteen oxide cells each, other k-points, a higher cutoff or HSE06 moved the value at 300 K by under 2%. Twice the atoms moved Al₂O₃'s by 2%, and SiO₂'s by −1 ± 8%. VASP's force constants, with our own sum, agreed within 3% in two cells.", "at_300_k_w_per_m_k": 0.818, "its_standard_error_over_the_cells": 0.01, "by_cell_at_300_k_w_per_m_k": {"1": 0.818, "2": 0.866, "3": 0.825, "4": 0.784, "5": 0.808, "6": 0.805}, "thermal_diffusivity_at_300_k_mm2_per_s": 0.362, "by_temperature_w_per_m_k": {"100 K": 0.423, "150 K": 0.579, "200 K": 0.687, "250 K": 0.763, "300 K": 0.818, "400 K": 0.887, "500 K": 0.928, "600 K": 0.952}}, "minimum_thermal_conductivity": {"method": "Cahill and Pohl's formula, for comparison, with the speeds of sound from Voigt's averages of VASP's r²SCAN+rVV10 elastic constants. For those a learned potential proposed how the ions follow a strain.", "known_error": "For about 75 oxides and nitrides, the value at 300 K was a median 1.0 times the measured one, and 0.7 to 1.6 for eight in ten. Such cells' Young's moduli average about a fifth under the measured ones, so the speeds are probably a tenth low.", "longitudinal_and_transverse_speeds_km_per_s": [5.69, 3.02], "at_300_k_w_per_m_k": 1.0, "at_high_temperature_w_per_m_k": 1.2}, "thermodynamics": {"method": "Our harmonic sums over the same r²SCAN+rVV10 modes of our DFT code, at constant volume.", "known_error": "They weren't checked against measurements. They leave out anharmonicity, expansion, the glass transition and the configurational entropy.", "heat_capacity_j_per_g_k": {"100 K": 0.199, "150 K": 0.305, "200 K": 0.387, "250 K": 0.45, "300 K": 0.497, "400 K": 0.561, "500 K": 0.6, "600 K": 0.624}, "vibrational_entropy_at_300_k_j_per_k_and_mole_of_atoms": 18.3, "zero_point_energy_mev_per_atom": 76.3}, "vibrations": {"method": "Our sums over the same harmonic r²SCAN+rVV10 modes and Allen–Feldman diffusivities of our DFT code, with the cells pooled. A participation ratio is 1 where all atoms share a mode's energy equally.", "known_error": "They weren't checked against measurements. In four cells of various glasses, VASP's wavenumbers agreed within about 5 cm⁻¹ (root mean square). So small a cell describes the lowest band poorly, and overstates a localised mode's participation ratio.", "columns": ["per cent of the modes", "their mean diffusivity in mm²/s", "per cent of the conductivity at 300 K", "their mean participation ratio at Γ", "per cent of the infrared intensity at Γ, by the Born charges of every cell"], "by_wavenumber_per_cm": {"0 to 100": [7.3, 0.681, 18.8, 0.23, 0.8], "100 to 200": [17.6, 0.468, 30.3, 0.36, 4.7], "200 to 300": [17.0, 0.338, 19.6, 0.43, 12.3], "300 to 400": [14.3, 0.271, 11.8, 0.38, 17.8], "400 to 500": [12.7, 0.258, 8.7, 0.33, 16.9], "500 to 600": [10.7, 0.246, 5.8, 0.31, 13.7], "600 to 700": [5.3, 0.276, 2.7, 0.22, 5.6], "700 to 800": [3.2, 0.147, 0.7, 0.11, 4.5], "800 to 900": [4.1, 0.105, 0.5, 0.09, 7.2], "900 to 1000": [5.3, 0.175, 0.8, 0.12, 10.6], "1000 to 1100": [2.4, 0.19, 0.3, 0.08, 5.2], "1100 to 1200": [0.2, 0.041, 0.0, 0.02, 0.5]}}, "dielectric_response": {"method": "Perturbation theory in r²SCAN+rVV10 by our DFT code, on a shifted 2×2×2 mesh, with the ions' part from the harmonic modes at Γ. One soft mode can dominate that part in a cell, so these are medians over every cell.", "known_error": "These weren't themselves checked against measurements. In 356 oxide cells both constants were a median 2% above those of a method in VASP, whose static constant erred by about 25% against measured oxides. That one was 1.6 to 1.8 times too high for five of nine films with much La or Zr, and only 0.4 to 0.6 of the four highest measured constants, those of Nb₂O₅, SrTa₂O₆, LaLuO₃ and a bismuth borate.", "electronic_dielectric_constant": 3.74, "static_dielectric_constant": 15.7, "mean_born_charges_e": {"O": -2.26, "Si": 3.47, "Sr": 2.62, "Zr": 4.95}}, "run_times": ["r²SCAN+rVV10 relaxation, perturbation theory with a field and Allen–Feldman sums in our DFT code, 6 runs (100 to 101 atoms): 463 to 538 s each on 16 vCPUs (AMD EPYC)."]}